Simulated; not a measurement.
{"formula": "Y11Mg9Ag4", "space_group": "Cmmm", "property": "orbital make-up of the electronic states", "method": {"name": "r²SCAN, with Löwdin's projections of the states", "program": "our DFT code", "known_error": "In our tests on 61 crystals, our DFT code and VASP agreed within 0.05 eV on a centre and 1 point on a share nine times in ten, but another choice of orbitals often changes a share by 10 to 60% of itself, and typically moves a centre by 0.1 eV, or by 0.3 for an early metal's d and 0.7 for a metal's p."}, "notes": ["Our DFT code projects the states on free atoms' orbitals, made orthogonal by Löwdin's method, and our own script averages over energy, so counts and shares are approximate.", "A shell's centre is the mean energy of the middle 80% of its filled states, over all its element's atoms, and its marks are the means around their 10% and 90% points. Its count includes its share of the bonds, so a formally empty shell has one too.", "Energies are from the Fermi level, and states are counted down to −12 eV, or −17 for Y 4d. A shell may have gaps between its marks, so its centre is a mean and needn't be a level. Weight in a distant band can pull a mark far out, and the centre too.", "Densities of states are of both spins, and are converged to about 5%, except beside narrow peaks and in dips. Those at the Fermi level are averaged over about 0.1 eV, so beside a steep edge they take in its tail.", "The rest of the states lies in shells that aren't named, such as most elements' outer s, or in no orbital, as between the atoms. Most metals' empty p shells aren't projected on, so their neighbours' counts and shares take in part of that weight.", "The d shell of Y is wide enough to take in part of the neighbours' states, so its weight in the filled states and at the Fermi level can be too high."], "caution": "The crystal's structure or ground state is in some doubt; see the notes after the results.", "structure": {"cell": {"a": 15.007, "b": 22.681, "c": 3.717}, "sites": [["Y", "2a", 0, 0, 0], ["Y", "4g", 0.2955, 0, 0], ["Y", "4i", 0, 0.159, 0], ["Y", "4i", 0, 0.365, 0], ["Y", "8p", 0.2428, 0.1712, 0], ["Mg", "2c", 0.5, 0, 0.5], ["Mg", "8q", 0.1066, 0.2597, 0.5], ["Mg", "8q", 0.1408, 0.0731, 0.5], ["Ag", "8q", 0.1485, 0.4015, 0.5]], "relaxed_in": "r²SCAN", "starting_structure": "a calculated one from the Alexandria database"}, "values": {"filled_shells": {"Y 4d": {"electrons_per_atom": 2.4, "centre_eV": -1.24, "lower_mark_eV": -3.6, "upper_mark_eV": -0.2}, "Ag 4d": {"electrons_per_atom": 9.7, "centre_eV": -5.48, "lower_mark_eV": -5.7, "upper_mark_eV": -5.3}}, "states_at_the_fermi_level_per_eV_per_atom": 0.9, "mean_states_per_eV_per_atom_in_ranges_from_the_fermi_level": {"−1.5 to 0 eV": 0.72, "−0.3 to 0 eV": 0.98, "0 to 0.3 eV": 0.81, "0 to 1.5 eV": 0.75}, "shares_at_the_fermi_level_percent": {"Y 4d": 69, "Ag 4d": 1, "the rest": 31}, "states_at_the_fermi_level_per_eV_per_atom_of_its_element": {"Y 4d": 1.34, "Ag 4d": 0.04}}, "ground_state": {"method": "r²SCAN", "program": "our DFT code", "energy_above_hull_meV_per_atom": 8, "magnetic_order": "antiferromagnetic", "kind_of_order_is_decided_in_this_method": false}, "notes_on_the_results": {"notes": ["Within 1.5 eV of the Fermi level the density of states, per eV and atom and averaged over about 0.1 eV, is highest (1.02) at −0.10 eV. Within 1.5 eV of the Fermi level it is lowest (0.37) at the lower end of that range.", "The remaining notes are on the crystal's structure and ground state.", "The magnetic order is undecided, since the lowest states are too close to rank with confidence. DFT often gives a metal weak moments that the real one lacks, so this one's may not be real."]}, "run_times": {"this_property": ["Our DFT code, r²SCAN single point with density of states, 2 runs (48 atoms, 90 k-points, 270-point k-mesh for the density of states, spin-polarised): 12 to 16 min each on 16 vCPUs."]}}